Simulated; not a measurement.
{"formula": "BaV2O5", "space_group": "Pmmn", "property": "Bader charges", "method": {"name": "r²SCAN+U (U = 1 eV on V), with Bader's analysis of the density", "program": "our DFT code", "known_error": "In our tests on over 100 crystals, our DFT code's and VASP's mean charges of an element differed by 0.01 e in the median, and by about 0.3 e at most, in perchlorates, where our DFT code's match a calculation with all the electrons."}, "notes": ["Sites are numbered by element in the order of the structure's list, and are given only where an element's atoms differ by 0.05 e or more.", "A Bader charge is not an oxidation state: in a salt it's usually smaller, and in an alloy it also counts how the atoms share the space.", "Our own script averages the atoms' charges, and gives any maximum of the density on a bond between two like atoms of a non-metal or metalloid to those atoms.", "The remaining notes are on the crystal's structure and ground state.", "r²SCAN+U can choose the wrong magnetic order, or give one to a crystal that really has none.", "A U can give moments to a compound with one d electron that really has none, as it does the metal SrVO₃, and VO₂, whose ions really pair."], "values": {"mean_charges_e": {"Ba": 1.65, "V": 2.12, "O": -1.18}, "charges_of_unlike_sites_e": {"O1": -1.27, "O2": -1.25, "O3": -1.06}, "mean_basin_volumes_Å3": {"Ba": 23.6, "V": 8.0, "O": 15.3}}, "structure": {"origin_choice": 2, "cell": {"a": 3.852, "b": 10.876, "c": 5.546}, "sites": [["Ba", "2a", 0.25, 0.25, 0.112], ["V", "4e", 0.25, 0.5947, 0.4026], ["O", "2b", 0.25, 0.75, 0.5597], ["O", "4e", 0.25, 0.0739, 0.506], ["O", "4e", 0.25, 0.6086, 0.1066]], "relaxed_in": "r²SCAN+U (U = 1 eV on V)", "starting_structure": "a guess, made by putting other elements into another crystal's structure, and relaxing or resizing it with learned potentials"}, "ground_state": {"method": "r²SCAN+U", "program": "our DFT code", "energy_above_hull_meV_per_atom": 37, "magnetic_order": "antiferromagnetic"}, "run_times": {"this_property": ["Our DFT code, r²SCAN+U single point with Bader charges (16 atoms, 180 k-points, spin-polarised): 29 s on 16 vCPUs (AMD EPYC)."]}}